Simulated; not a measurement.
{"formula": "BaPdPtBi2", "space_group": "P2_1/m", "property": "electric field gradients and quadrupole couplings", "method": {"name": "r²SCAN+rVV10", "program": "our DFT code", "known_error": "These runs use's own PAW data, which differ from the ground state's."}, "notes": ["Spin–orbit coupling is left out, which can move the gradients at and beside Pt and Bi. In our tests it moved some heavy elements' by next to nothing, and Bi's in Bi₂Se₃ by over half.", "We haven't compared a gradient at Pt with measurement, so the known error doesn't cover it."], "caution": "Some of these results are doubtful; see the notes after them.", "values": {"sites": {"Ba": {"Vzz_1e21_V_per_m2": 2.42, "asymmetry": 0.2, "isotope": "137Ba", "quadrupole_coupling_size_MHz": 13.8, "highest_NQR_line_MHz": 6.95}, "Pd": {"Vzz_1e21_V_per_m2": -2.35, "asymmetry": 0.94, "isotope": "105Pd", "quadrupole_coupling_size_MHz": 37.6, "highest_NQR_line_MHz": 10.0}, "Pt": {"Vzz_1e21_V_per_m2": -3.0, "asymmetry": 0.51}, "Bi1": {"Vzz_1e21_V_per_m2": 15.4, "asymmetry": 0.39, "Vzz_axis": "at 82° to its shortest bond (to Pd)", "isotope": "209Bi", "quadrupole_coupling_size_MHz": 157, "highest_NQR_line_MHz": 25.8}, "Bi2": {"Vzz_1e21_V_per_m2": -31.4, "asymmetry": 0.23, "Vzz_axis": "at 61° to its shortest bond (to Pt)", "isotope": "209Bi", "quadrupole_coupling_size_MHz": 320, "highest_NQR_line_MHz": 53.1}}}, "structure": {"cell": {"a": 4.945, "b": 4.884, "c": 10.772, "beta": 91.39}, "sites": [["Ba", "2e", 0.2386, 0.25, 0.2424], ["Pd", "2e", 0.8066, 0.25, 0.0015], ["Pt", "2e", 0.2512, 0.25, 0.6235], ["Bi", "2e", 0.2878, 0.25, 0.8796], ["Bi", "2e", 0.7474, 0.25, 0.5008]], "relaxed_in": "r²SCAN+rVV10", "starting_structure": "a calculated one from the Open Quantum Materials Database"}, "ground_state": {"method": "r²SCAN+rVV10", "program": "our DFT code", "energy_above_hull_meV_per_atom": 0, "magnetic_order": "none"}, "notes_on_the_results": {"notes": ["The gradients are for atoms at rest. Vzz is the tensor's principal value of largest size. A coupling is the size of eQVzz/h, for the isotope's tabulated quadrupole moment Q (Stone, IAEA, INDC(NDS)-0833, 2021, and for Bi arXiv:2503.19488). A site's number counts its element's sites in the structure's order.", "By Löwdin's projections in our DFT code, Bi1's p orbital along the axis of Vzz holds 1.10 electrons, and the two across it 1.16 each on average; Bi2's p orbital along the axis of Vzz holds 1.18 electrons, and the two across it 1.02 each on average. These counts move charge from anions to cations, so they compare only between sites with like neighbours, and to about 0.03 electron. In our tests an imbalance of under 0.2 electron followed the gradient poorly.", "The gradient at Pd and Pt is what is left of large parts that cancel. In our repeats of gradients over 0.3 × 10²¹ V/m² that passed our other checks, our DFT code's and VASP's sizes differed by over a quarter at 3 of 36 sites of Pd.", "At Ba, Pd and Pt, a coarser mesh of k-points may change the gradient by up to a quarter, or by 0.04 × 10²¹ V/m² where it is small.", "Where the asymmetry is near 1, Vzz's sign and axis say little."]}, "run_times": {"this_property": ["Our DFT code, r²SCAN+rVV10 single point with electric field gradients (10 atoms, 1,560 k-points): 99 s on 16 vCPUs (Intel Xeon).", "Our DFT code, r²SCAN+rVV10 single point with electric field gradients on a coarser k-mesh as a check (10 atoms, 726 k-points): 2.1 min on 4 vCPUs (Intel Xeon).", "Our DFT code, r²SCAN+rVV10 single point (10 atoms, 360 k-points): 26 s on 16 vCPUs (AMD EPYC).", "Together these used 42 vCPU-minutes."]}}